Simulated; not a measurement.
{"material": "amorphous Si₅₂La₂₅Zr₂₃ oxide", "nominal_atomic_percent": {"La": 8.7, "O": 65.22, "Si": 18.09, "Zr": 8.0}, "how_its_cells_were_made": "The learned potential PET-MAD-S 1.6 cooled 6 melts of about 100 atoms (starting temperature 4100 to 4300 K) at 90 to 94 K/ps, with its pressure corrected to DFT's, to 45% of their starting temperature, and then to 300 K in a few ps. VASP, in r²SCAN+rVV10 without spin, then relaxed each glass's atoms and volume at 0 K. Springs kept the hot anions from pairing. So fast a quench leaves more disorder than a real glass has, and the composition may really crystallise or unmix.", "cell": "Number 2 of 6. One cell's values scatter about the glass's.", "atoms_in_the_cell": {"La": 10, "O": 67, "Si": 18, "Zr": 8}, "structure": {"method": "A learned potential's quench, last relaxed in r²SCAN+rVV10 by our DFT code.", "cubic_cell_side_angstrom": 11.32, "positions_angstrom": {"La": [[3.18, 6.63, 10.36], [0.5, 0.89, 8.26], [11.06, 4.04, 10.46], [8.5, 4.32, 2.39], [10.03, 8.99, 3.04], [6.36, 9.99, 4.21], [0.3, 2.74, 4.09], [7.33, 9.7, 0.32], [2.16, 8.57, 7.13], [7.38, 5.57, 9.23]], "O": [[10.16, 4.22, 5.57], [6.4, 3.19, 10.37], [8.93, 8.09, 1.04], [5.56, 9.78, 1.81], [1.95, 4.8, 0.79], [7.49, 3.94, 7.18], [6.17, 7.34, 7.69], [10.39, 8.37, 8.03], [7.25, 0.65, 10.36], [2.93, 2.61, 1.99], [7.61, 5.42, 4.49], [6.48, 7.87, 10.19], [4.43, 4.74, 1.57], [3.48, 6.32, 3.54], [5.41, 5.24, 6.18], [1.51, 7.75, 9.25], [0.28, 3.29, 7.88], [5.88, 1.71, 1.14], [4.13, 7.32, 1.19], [9.35, 4.32, 8.92], [8.79, 10.82, 4.46], [7.81, 8.13, 3.53], [9.54, 1.9, 3.2], [0.66, 1.35, 1.96], [1.57, 10.35, 9.04], [9.91, 7.89, 5.51], [11.13, 9.11, 10.58], [3.76, 7.28, 6.41], [1.4, 7.49, 2.38], [8.36, 5.5, 0.29], [4.81, 0.91, 3.58], [3.29, 8.92, 3.54], [6.24, 9.97, 8.66], [10.96, 1.69, 10.57], [1.67, 4.92, 9.32], [10.71, 3.86, 1.73], [2.1, 10.65, 5.81], [0.1, 1.14, 5.78], [6.34, 3.18, 3.37], [2.21, 1.23, 3.96], [4.72, 2.59, 5.9], [9.25, 1.29, 7.96], [2.91, 11.26, 1.61], [4.98, 10.63, 5.85], [2.43, 9.01, 11.3], [2.72, 4.13, 7.02], [10.87, 6.3, 0.35], [2.81, 1.51, 7.13], [9.23, 7.27, 9.94], [8.94, 9.93, 9.64], [4.1, 8.34, 8.97], [8.39, 2.46, 0.66], [10.16, 6.29, 3.19], [4.63, 2.84, 8.49], [8.47, 9.82, 6.95], [0.97, 4.97, 3.97], [6.01, 7.54, 5.1], [11.11, 10.08, 6.46], [5.02, 5.2, 9.63], [9.35, 10.84, 1.31], [7.24, 0.77, 3.1], [0.69, 5.82, 6.97], [1.35, 7.55, 4.96], [0.26, 10.46, 3.83], [8.05, 2.08, 5.34], [3.72, 3.23, 10.89], [6.07, 6.34, 2.71]], "Si": [[9.97, 8.67, 9.55], [2.23, 1.16, 2.33], [6.98, 6.84, 3.98], [3.71, 2.86, 7.17], [7.01, 1.96, 11.28], [9.85, 9.05, 6.63], [9.34, 6.79, 0.21], [4.51, 6.2, 2.28], [5.7, 8.45, 8.88], [0.58, 10.97, 5.28], [4.89, 3.62, 9.86], [3.22, 3.82, 1.01], [1.38, 9.14, 10.1], [1.34, 4.58, 7.77], [5.25, 6.82, 6.38], [8.51, 1.05, 4.14], [2.38, 7.57, 3.71], [5.94, 1.71, 2.78]], "Zr": [[7.9, 11.1, 8.41], [10.15, 1.26, 1.08], [3.62, 9.4, 1.62], [9.36, 3.22, 7.22], [3.68, 0.64, 5.37], [6.5, 3.76, 5.45], [11.03, 6.07, 5.19], [0.47, 5.65, 2.11]]}}, "density": {"method": "The volume that VASP's r²SCAN+rVV10 gave after the learned potential's quench.", "known_error": "It was 4% from the measured density (root mean square) in 45 oxide glasses and dense films.", "g_per_cm3": 4.23}, "thermal_conductivity": {"method": "Calculated by the harmonic theory of Allen and Feldman, in r²SCAN+rVV10 without spin, by our plane-wave PAW DFT code. That relaxed the cell's atoms again at its volume, to 0.003 eV/Å, and found its force constants by perturbation theory, at 500 eV and Γ. They were interpolated to 4×4×4 wavevectors, with the long-ranged forces of the Born charges. A mode's diffusivity sums its couplings to the others by the heat flux, and we gave that sum's delta function a Gaussian's standard deviation of 1.2 meV, which is four spacings of the lower half of the modes. The modes have Bose–Einstein statistics, and the structure is frozen at every temperature. Anharmonicity, the long free paths of sound waves, any electrons' heat and a film's interfaces are left out.", "known_error": "It usually reads low, and it failed its check on films. For about 55 bulk oxide glasses at room temperature, it gave a median 0.8 of the measured value, and 0.65 to 1.1 for eight in ten. About a quarter of those were measured as diffusivities, which we multiplied by our own heat capacities. For 19 oxide and nitride films the median was 0.8 too, but that range was 0.5 to 1.6, and it predicted the changes between one laboratory's films no better than assuming none. In–Zn and In–Ga–Zn oxides read 0.45 to 0.75, and no oxide of Hf or Zr could be checked. Other temperatures are nearly unchecked, and the cold values can be much lower still, as Si₃N₄'s was at 100 K.", "at_300_k_w_per_m_k": 0.669, "along_x_y_and_z_at_300_k_w_per_m_k": [0.673, 0.656, 0.679], "by_temperature_w_per_m_k": {"100 K": 0.356, "150 K": 0.479, "200 K": 0.564, "250 K": 0.625, "300 K": 0.669, "400 K": 0.729, "500 K": 0.764, "600 K": 0.787}}, "dielectric_response": {"method": "Perturbation theory in r²SCAN+rVV10 by our DFT code, on a shifted 2×2×2 mesh, with the ions' part from the harmonic modes at Γ. One soft mode can dominate that part in a cell.", "known_error": "These weren't themselves checked against measurements. In 356 oxide cells both constants were a median 2% above those of a method in VASP, whose static constant erred by about 25% against measured oxides. That one was 1.6 to 1.8 times too high for five of nine films with much La or Zr, and only 0.4 to 0.6 of the four highest measured constants, those of Nb₂O₅, SrTa₂O₆, LaLuO₃ and a bismuth borate.", "electronic_dielectric_constant": 3.26, "static_dielectric_constant": 13.7, "mean_born_charges_e": {"La": 4.07, "O": -2.08, "Si": 3.37, "Zr": 4.73}}, "run_times": ["r²SCAN+rVV10 relaxation, perturbation theory with a field and Allen–Feldman sums in our DFT code (103 atoms): 596 s on 16 vCPUs (AMD EPYC)."]}